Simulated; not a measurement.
{"formula": "Y2Fe2C3", "space_group": "C2/m", "property": "plasma frequency and Fermi velocity", "method": {"name": "r²SCAN", "program": "The DFT code and BoltzTraP2 26.3.1", "known_error": "In our tests on 28 metals, its plasma frequencies missed the measured ones by 13% in the median and were mostly too high, most of all in the magnets Fe and FeSn, at 1.7 and 2.6 times the measured."}, "notes": ["BoltzTraP2 interpolated the bands from 3368 irreducible k-points. The sums over the Fermi surface are at 300 K, without spin–orbit coupling. The plasma frequency is Drude's, unscreened. All electrons are taken to have one mean free path λ, which isn't calculated. Correlations that make electrons heavier are left out.", "These are the figures of the magnetic order that is given, and can change much with that order.", "The remaining notes are on the crystal's structure and ground state.", "r²SCAN puts the magnetic metals Cr, Fe and Co too low in energy beside many of their compounds, so one that has been made can seem unstable, most of all where that element is among its competing phases.", "A non-collinear magnetic order, of which none was calculated, may be lower.", "r²SCAN can give a metal moments that are too large, or that the real one lacks, and can choose the wrong order."], "caution": "The crystal's structure or ground state is in some doubt; see the notes after the results.", "structure": {"cell": {"a": 10.184, "b": 3.45, "c": 5.452, "beta": 105.65}, "sites": [["Y", "4i", 0.3918, 0, 0.6898], ["Fe", "4i", 0.1562, 0, 0.891], ["C", "2a", 0, 0, 0], ["C", "4i", 0.292, 0, 0.2257]], "relaxed_in": "r²SCAN", "starting_structure": "a calculated one, made by putting other elements into a structure from the Materials Project or the Crystallography Open Database and relaxing it with the learned potential PET-OMat"}, "values": {"plasma_frequency_eV": 1.41, "rms_fermi_velocity_1e5_m_per_s": 1.57, "resistivity_times_mean_free_path_1e-16_ohm_m2": 42.9, "lowest_plasma_frequency_eV": 1.23, "highest_plasma_frequency_eV": 1.62, "resistivity_times_mean_free_path_along_best_axis_1e-16_ohm_m2": 33.8, "resistivity_times_mean_free_path_along_worst_axis_1e-16_ohm_m2": 51.0}, "ground_state": {"method": "r²SCAN", "program": "dft", "energy_above_hull_meV_per_atom": 103, "magnetic_order": "antiferromagnetic"}, "notes_on_the_results": {"notes": ["The plasma frequency is 1.62 eV at 7° from a, 1.35 along b and 1.23 at 7° from the normal to the ab plane, with a root mean square of 1.41. On their own k-mesh, these sums have 0.41 states per eV and atom at the Fermi level.", "The resistivity times λ is 33.8 × 10⁻¹⁶ Ω m² at 2° from a, 48.2 along b and 51.0 at 2° from the normal to the ab plane, with a harmonic mean of 42.9.", "The remaining notes are on the crystal's structure and ground state.", "In its magnetic order, a distortion shifts atoms by up to 0.02 Å, which is averaged out in the structure that is given."]}, "run_times": {"this_property": ["r²SCAN single point with band energies, 21 runs (28 atoms, 256 k-points, spin-polarised): from 60 s (bands at 70 k-points) to 2.8 min (bands at 320 k-points) on 16 vCPUs (AMD EPYC), summing to 37 min.", "BoltzTraP2, band interpolation and Boltzmann transport, 4 runs (28 atoms, 20 bands): from 4 s (70 irreducible k-points) to 12 s (1,216 irreducible k-points) on 4 vCPUs (AMD EPYC), summing to 26 s.", "BoltzTraP2, band interpolation and Boltzmann transport (28 atoms, 20 bands, 3,368 irreducible k-points): 47 s on 32 vCPUs (AMD EPYC).", "Together these used 10 vCPU-hours."]}}